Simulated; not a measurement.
{"conductor": "Mo (bcc)", "grain_boundary": "asymmetric 61.9° boundary (1 -5 5)/(-7 -1 1) (Σ17)", "guest": "O", "series": ["One O atom in each repeat of the asymmetric 61.9° boundary (1 -5 5)/(-7 -1 1) (Σ17) of Mo (bcc)"], "method_of_the_energies": "Plane-wave PAW DFT in our DFT code, at 0 K, without vibrations or spin–orbit coupling. The periodic cell has 276 atoms, and two boundaries about 15 Å apart, which an inversion makes alike. r²SCAN relaxed its atoms (to 0.015 eV/Å, on a coarser mesh, and without the program's test for saddles) and its third vector. The energies are single points on a mesh of 14 k-points in the whole zone, in a single layer along the normal, with a Gaussian smearing of 0.15 eV extrapolated to none, and with the search for lower electronic states on. Those in PBEsol and RPBE are on r²SCAN's structures, scaled evenly to each method's own bulk volume. The plane waves fade out smoothly around 540 eV in r²SCAN, 510 eV in PBEsol and 510 eV in RPBE. The segregation energy is the cost of moving the guest to the boundary from the perfect crystal, so a negative one favours the boundary. In the perfect crystal the guest has the lowest of 3 forms that r²SCAN relaxed, in holes that a learned potential proposed or in an atom's place. That cell is fixed, and has 144 sites and 64 k-points. Any of the host's atoms that are gained or lost count at the bulk's energy. The clean boundary has the same cutoffs and k-points.", "method_of_the_resistance": "Landauer transmission at zero bias between two semi-infinite perfect crystals, from plane-wave PAW DFT in our DFT code, in r²SCAN, PBEsol and LAK (the meta-GGA of Lebeda, Aschebrock and Kümmel), all on one structure. The junction's potential comes from a slab of 411 atoms, with about 15 Å or more of each crystal, k-points that span 38 Å or more, a Gaussian smearing of 0.1 eV and no search for lower electronic states. Each crystal's potential comes from a bulk run of its own. The plane waves fade out smoothly around 540 eV in r²SCAN, 510 eV in PBEsol and 570 eV in LAK. The conductance per area, G, is averaged over the electrons' energies at 300 K, with the atoms at rest, and is summed over 38 inequivalent k-points in r²SCAN, on a fixed mesh of 12×6. With G₁ and G₂ the perfect crystals' ballistic conductances, the specific resistance is 1/G − (1/G₁ + 1/G₂)/2, a formula that takes the arriving electrons' directions to be randomised. 1 fΩ m² is 10⁻¹⁵ Ω m². The junction is one boundary of the periodic cell, cut midway to the next on each side, and not relaxed again. The program's second, refined self-consistent run was left out.", "structure_found_by": "The clean boundary is the lowest that r²SCAN relaxed after a search on learned potentials. The learned potential PET-MAD relaxed one O atom in each of 236 of the boundary's holes, which gave 60 unlike sites that lie within 4 Å of its plane and beside a disturbed atom. This series takes that potential's three lowest, and others spread evenly over its ranks. This one was number 19 from the lowest, and r²SCAN relaxed it, with no annealing. The guests repeat with the cell.", "tests": "For three lone O and C atoms at such boundaries in Ru and Cu, finer meshes at the boundary changed the segregation energy by at most 0.025 eV (2.5%). A finer sum over k-points, with 15 Å of each crystal in place of 11, changed the added resistance by at most 3% of itself. Thicker grains weren't tested with a guest. Without one, grains about 1.7 times as thick changed the resistance by 7% in MoSi2, by 4% in Cu and by under 2% in seven other conductors. On 15 ordered grain boundaries in 11 conductors, 25 Å of each crystal in the slab changed the resistance by at most 0.5%. As a second code, SIESTA with TBtrans repeated 21 of our smaller general boundaries and faults in PBEsol, on the same structures and by the same formula. Of those, 9 had guests, and all were drawn at random. Our DFT code's whole resistance differed from SIESTA's by a median 0.9%, and by at most 19%.", "lab_check": "We found no usable measurement of what a known amount of an impurity adds to a boundary's resistance. On elemental metals' clean boundaries this method missed its lab check, as in earlier studies, since real polycrystals resisted up to several times as much. These energies haven't been compared with measurements.", "geometry": {"chosen": "At random, from the boundaries with unlike planes on the two sides that fit a small periodic cell, are turned by over 15° and lie over 10° from a symmetric one, leaving out those near Σ3 to Σ11. It stands for a general boundary, but isn't a draw from a real film's.", "lower grain": {"plane": "(1 -5 5)", "along_x": "[0 -1 -1]"}, "upper grain": {"plane": "(-7 -1 1)", "along_x": "[0 -1 -1]"}, "disorientation_deg": 61.9, "that_smallest_equivalent_rotation's_axis_from_the_boundary's_normal_deg": 37, "sigma": 17, "largest_strain_of_either_grain_in_the_plane_percent": 0.0, "r²SCAN_lattice_constants_A": [3.151, 3.151, 3.151]}, "guests_per_nm2": 0.71, "segregation_energy_eV": {"r²SCAN": -1.65, "PBEsol": -1.74, "RPBE": -1.6}, "resistance": {"r²SCAN": {"specific_resistance_fOhm_m2": 0.925, "conductance_per_fOhm_m2": 0.5691, "perfect_crystal's_ballistic_conductance_per_fOhm_m2": {"lower grain": 1.17, "upper grain": 1.24}, "percent_of_channels_reflected": {"lower grain": 51.3, "upper grain": 54.0}, "percent_that_must_reflect_for_want_of_a_channel_at_the_same_wavevector_of_this_cell": {"lower grain": 4.0, "upper grain": 9.0}, "change_in_the_resistance_on_every_other_k_point_percent": 0.5}, "PBEsol": {"specific_resistance_fOhm_m2": 0.887, "conductance_per_fOhm_m2": 0.5915, "perfect_crystal's_ballistic_conductance_per_fOhm_m2": {"lower grain": 1.21, "upper grain": 1.28}, "percent_of_channels_reflected": {"lower grain": 51.2, "upper grain": 53.6}, "percent_that_must_reflect_for_want_of_a_channel_at_the_same_wavevector_of_this_cell": {"lower grain": 4.0, "upper grain": 9.0}, "change_in_the_resistance_on_every_other_k_point_percent": 0.6}, "LAK": {"specific_resistance_fOhm_m2": 0.982, "conductance_per_fOhm_m2": 0.5433, "perfect_crystal's_ballistic_conductance_per_fOhm_m2": {"lower grain": 1.13, "upper grain": 1.2}, "percent_of_channels_reflected": {"lower grain": 51.9, "upper grain": 54.7}, "percent_that_must_reflect_for_want_of_a_channel_at_the_same_wavevector_of_this_cell": {"lower grain": 4.0, "upper grain": 10.0}, "change_in_the_resistance_on_every_other_k_point_percent": 0.9}}, "its_range_across_methods_as_percent_of_their_mean": 10.2, "resistivity_that_one_such_boundary_across_a_line_every_10_nm_would_add_uOhm_cm": {"r²SCAN": 9.25, "PBEsol": 8.87, "LAK": 9.82}, "the_clean_boundary": {"r²SCAN_energy_J_m2": 1.98, "specific_resistance_fOhm_m2": {"r²SCAN": 0.952, "PBEsol": 0.899, "LAK": 1.02}}, "added_resistance": {"fOhm_m2": {"r²SCAN": -0.027, "PBEsol": -0.012, "LAK": -0.043}, "as_percent_of_the_clean": {"r²SCAN": -2.8, "PBEsol": -1.4, "LAK": -4.2}, "agreement": "It's within our margin of 1.5% in some of the methods.", "fOhm_m2_on_every_other_k_point": {"r²SCAN": -0.023, "PBEsol": -0.004, "LAK": -0.049}}, "the_boundary": {"about": "In r²SCAN, against the perfect crystal with as many atoms. An atom is disturbed if its dozen or so nearest neighbours lie, as a root mean square, over 0.27 Å from their places on either side. Those counts, the distances and the holes are of the host's atoms alone. A guest's neighbours reach to 1.25 times its shortest bond to another element, allowing for the atoms' sizes.", "guests": [{"height_over_the_boundary's_plane_A": 1.6, "neighbours_A": [["Mo", 2.02], ["Mo", 2.05], ["Mo", 2.13], ["Mo", 2.18], ["Mo", 2.18]], "Voronoi_volume_A3": 11.1, "Bader_charge_e": -1.24}], "the_guest_in_the_bulk": {"sort": "an added atom", "neighbours_A": [["Mo", 1.94], ["Mo", 1.94], ["Mo", 2.12], ["Mo", 2.2], ["Mo", 2.28], ["Mo", 2.42]], "Voronoi_volume_A3": 9.8, "Bader_charge_e": -1.28}, "farthest_that_a_host_atom_moved_A": 0.49, "with_the_guests": {"repeat's_area_A2": 141.8, "excess_volume_A3_per_A2": 0.27, "disturbed_atoms_per_nm2": 28.9, "thickness_of_their_layer_A": 5.9, "change_in_pairs_within_3.8_A_per_nm2": {"Mo–Mo": -5.6}, "shortest_distances_A": {"Mo–Mo": {"here": 2.39, "in_the_bulk": 2.73}}, "roomiest_hole's_distance_to_its_atoms_A": {"here": 2.21, "in_the_bulk": 1.76}}, "clean": {"repeat's_area_A2": 141.8, "excess_volume_A3_per_A2": 0.24, "disturbed_atoms_per_nm2": 29.6, "thickness_of_their_layer_A": 5.2, "change_in_pairs_within_3.8_A_per_nm2": {"Mo–Mo": -5.6}, "shortest_distances_A": {"Mo–Mo": {"here": 2.39, "in_the_bulk": 2.73}}, "roomiest_hole's_distance_to_its_atoms_A": {"here": 2.19, "in_the_bulk": 1.76}}}, "structure": {"repeat_in_the_plane_A": [[8.9117, 0.0, 0.0], [2.2279, 15.9106, 0.0]], "lower_crystal": {"fills_the_heights_below_A": -0.11, "vectors_A": [[-4.4558, 0.0, 0.0], [-2.2279, -15.9106, 0.0], [2.2279, 1.5599, 0.2206]], "atoms_A": [["Mo", 7.798, 7.955, 0.0]]}, "atoms_between_A": [["Mo", 7.798, 7.956, 0.0], ["Mo", 3.342, 7.955, 0.0], ["Mo", 5.57, 9.52, 0.233], ["Mo", 10.026, 9.52, 0.234], ["Mo", 7.797, 11.081, 0.464], ["Mo", 3.343, 11.081, 0.465], ["Mo", 10.025, 12.64, 0.702], ["Mo", 5.569, 12.64, 0.704], ["Mo", 7.798, 14.196, 0.913], ["Mo", 3.34, 14.196, 0.914], ["Mo", 10.024, 15.752, 1.11], ["Mo", 5.57, 15.751, 1.111], ["Mo", 5.57, 1.403, 1.3], ["Mo", 1.113, 1.404, 1.302], ["Mo", 7.796, 2.967, 1.509], ["Mo", 3.343, 2.967, 1.509], ["Mo", 1.113, 4.529, 1.74], ["Mo", 5.569, 4.529, 1.741], ["Mo", 7.798, 6.086, 1.969], ["Mo", 3.341, 6.086, 1.969], ["Mo", 5.57, 7.644, 2.198], ["Mo", 1.114, 7.647, 2.201], ["Mo", 7.797, 9.213, 2.418], ["Mo", 3.343, 9.213, 2.419], ["Mo", 5.57, 10.774, 2.671], ["Mo", 10.026, 10.774, 2.671], ["Mo", 3.341, 12.33, 2.925], ["Mo", 7.797, 12.33, 2.925], ["Mo", 5.57, 13.877, 3.14], ["Mo", 10.024, 13.878, 3.142], ["Mo", 3.341, 15.431, 3.33], ["Mo", 7.797, 15.431, 3.33], ["Mo", 7.799, 1.09, 3.5], ["Mo", 3.339, 1.09, 3.5], ["Mo", 1.114, 2.665, 3.695], ["Mo", 5.569, 2.667, 3.698], ["Mo", 3.341, 4.23, 3.94], ["Mo", 7.798, 4.229, 3.939], ["Mo", 5.57, 5.778, 4.202], ["Mo", 1.114, 5.781, 4.206], ["Mo", 7.794, 7.307, 4.379], ["Mo", 3.345, 7.308, 4.379], ["Mo", 5.569, 8.885, 4.59], ["Mo", 10.025, 8.889, 4.593], ["Mo", 7.798, 10.481, 4.843], ["Mo", 3.341, 10.483, 4.843], ["Mo", 5.568, 12.021, 5.161], ["Mo", 10.026, 12.022, 5.161], ["Mo", 3.343, 13.576, 5.411], ["Mo", 7.796, 13.572, 5.411], ["Mo", 5.566, 15.131, 5.577], ["Mo", 10.027, 15.131, 5.578], ["Mo", 5.568, 0.778, 5.662], ["Mo", 1.113, 0.791, 5.675], ["Mo", 3.339, 2.375, 5.842], ["Mo", 7.798, 2.374, 5.842], ["Mo", 1.113, 3.962, 6.12], ["Mo", 5.569, 3.962, 6.126], ["Mo", 7.78, 5.49, 6.473], ["Mo", 3.357, 5.49, 6.473], ["Mo", 7.791, 8.473, 6.577], ["Mo", 3.346, 8.474, 6.577], ["Mo", 1.114, 7.001, 6.806], ["Mo", 5.57, 6.974, 6.873], ["Mo", 5.568, 10.043, 7.016], ["Mo", 10.024, 10.051, 7.022], ["Mo", 7.795, 11.65, 7.382], ["Mo", 3.342, 11.649, 7.382], ["Mo", 10.024, 13.302, 7.68], ["Mo", 5.567, 13.303, 7.682], ["Mo", 7.799, 14.956, 7.847], ["Mo", 3.341, 14.975, 7.854], ["Mo", 3.328, 0.615, 7.868], ["Mo", 7.81, 0.614, 7.87], ["Mo", 5.567, 2.078, 7.901], ["Mo", 1.112, 2.149, 7.922], ["Mo", 3.375, 3.533, 8.286], ["Mo", 7.762, 3.532, 8.286], ["Mo", 1.112, 5.047, 8.617], ["Mo", 5.567, 4.982, 8.799], ["Mo", 3.343, 9.118, 8.88], ["Mo", 7.791, 9.118, 8.88], ["Mo", 5.571, 11.112, 9.325], ["Mo", 10.02, 11.119, 9.325], ["Mo", 7.767, 6.514, 9.393], ["Mo", 3.368, 6.513, 9.395], ["Mo", 3.34, 13.115, 9.677], ["Mo", 7.794, 13.122, 9.686], ["Mo", 5.582, 15.196, 9.997], ["Mo", 10.008, 15.195, 10.001], ["Mo", 10.022, 8.533, 10.191], ["Mo", 5.567, 8.523, 10.2], ["Mo", 1.11, 1.374, 10.304], ["Mo", 5.564, 1.706, 10.365], ["O", 1.109, 4.2, 10.574], ["Mo", 7.851, 4.04, 10.77], ["Mo", 3.277, 4.04, 10.771], ["Mo", 3.336, 10.746, 10.798], ["Mo", 7.797, 10.745, 10.8], ["Mo", 5.566, 12.894, 11.188], ["Mo", 10.022, 12.895, 11.189], ["Mo", 5.564, 6.089, 11.25], ["Mo", 1.108, 6.136, 11.261], ["Mo", 7.793, 15.081, 11.491], ["Mo", 3.339, 15.049, 11.493], ["Mo", 3.331, 8.213, 11.774], ["Mo", 7.798, 8.21, 11.774], ["Mo", 7.787, 1.371, 11.824], ["Mo", 3.346, 1.37, 11.827], ["Mo", 5.566, 3.605, 12.236], ["Mo", 5.567, 10.376, 12.287], ["Mo", 10.019, 10.382, 12.3], ["Mo", 1.109, 3.5, 12.47], ["Mo", 7.792, 12.585, 12.742], ["Mo", 3.337, 12.577, 12.747], ["Mo", 7.789, 5.768, 12.78], ["Mo", 3.337, 5.767, 12.779], ["Mo", 5.571, 14.792, 13.078], ["Mo", 10.014, 14.791, 13.083], ["Mo", 5.563, 7.912, 13.286], ["Mo", 1.108, 7.926, 13.308], ["Mo", 5.564, 1.08, 13.417], ["Mo", 1.108, 1.061, 13.442], ["Mo", 3.331, 10.086, 13.813], ["Mo", 7.796, 10.081, 13.815], ["Mo", 7.781, 3.246, 13.862], ["Mo", 3.347, 3.249, 13.862], ["Mo", 5.566, 12.28, 14.238], ["Mo", 10.016, 12.276, 14.244], ["Mo", 5.565, 5.426, 14.349], ["Mo", 1.107, 5.43, 14.353], ["Mo", 7.791, 14.489, 14.593], ["Mo", 3.335, 14.478, 14.596], ["Mo", 7.793, 7.603, 14.877], ["Mo", 3.334, 7.6, 14.878], ["Mo", 3.337, 0.77, 14.945], ["Mo", 7.79, 0.772, 14.946], ["Mo", 5.562, 9.782, 15.322], ["Mo", 10.02, 9.775, 15.377]], "upper_crystal": {"fills_the_heights_above_A": 15.38, "vectors_A": [[-4.4558, 0.0, 0.0], [2.228, -15.9106, 0.0], [0.0, -6.8634, 0.2206]], "atoms_A": [["Mo", 10.019, 9.794, 15.27]]}}, "run_times": ["relaxations of the guest in the boundary's holes, on the learned potential PET-MAD (276 atoms): 1,483 s on 32 vCPUs (AMD EPYC).", "r²SCAN relaxation of the boundary with its guest, in our DFT code (276 atoms): 31 s on one H200.", "r²SCAN single points of the grains' perfect crystals, in our DFT code (1 atoms): 9 s on one H200.", "r²SCAN relaxation of the clean boundary, in our DFT code (274 atoms): 12 s on one H200.", "relaxations of the guest in the perfect crystal's holes, on the learned potential PET-MAD (145 atoms): 72 s on 32 vCPUs (AMD EPYC).", "r²SCAN relaxation of the guest in the perfect crystal, in our DFT code, 3 runs (144 to 145 atoms): 22 to 33 s each on one H200.", "r²SCAN single point of the perfect supercell, in our DFT code, 2 runs (144 atoms): 8 to 79 s each on one H200.", "r²SCAN single point of the guest in the perfect crystal, in our DFT code (145 atoms): 90 s on one H200.", "PBEsol relaxation of the bulk, in our DFT code (1 atoms): 7 s on 16 vCPUs (AMD EPYC).", "PBEsol single point of the guest in the perfect crystal, in our DFT code (145 atoms): 57 s on one H200.", "PBEsol single point of the perfect supercell, in our DFT code (144 atoms): 38 s on one H200.", "RPBE relaxation of the bulk, in our DFT code (1 atoms): 9 s on 16 vCPUs (AMD EPYC).", "RPBE single point of the guest in the perfect crystal, in our DFT code (145 atoms): 58 s on one H200.", "RPBE single point of the perfect supercell, in our DFT code (144 atoms): 38 s on one H200.", "r²SCAN single point of the bicrystal with its guests, in our DFT code (276 atoms): 154 s on one H200.", "r²SCAN single points of the grains' perfect crystals, in our DFT code (1 atoms): 15 s on one H100.", "PBEsol single point of the bicrystal with its guests, in our DFT code (276 atoms): 88 s on one H200.", "PBEsol single points of the grains' perfect crystals, in our DFT code (1 atoms): 26 s on one H200.", "RPBE single point of the bicrystal with its guests, in our DFT code (276 atoms): 87 s on one H100.", "RPBE single points of the grains' perfect crystals, in our DFT code (1 atoms): 10 s on one H200.", "r²SCAN single point of the bicrystal, in our DFT code (274 atoms): 152 s on one H200.", "PBEsol single point of the bicrystal, in our DFT code (274 atoms): 77 s on one H200.", "RPBE single point of the bicrystal, in our DFT code (274 atoms): 82 s on one H200.", "r²SCAN transmission in our DFT code (411 atoms): 890 s on one H100.", "PBEsol transmission in our DFT code, 2 runs (410 to 411 atoms): 430 to 473 s each on one H200.", "LAK transmission in our DFT code, 2 runs (410 to 411 atoms): 513 to 522 s each on one H200.", "r²SCAN transmission in our DFT code (410 atoms): 498 s on one H200.", "r²SCAN relaxation of the boundary with its guests taken out again, in our DFT code (274 atoms): 24 s on one H200."]}